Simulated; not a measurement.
{"formula": "ScAuSn", "space_group": "F-43m", "property": "point defect", "of": {"defect": "Sn vacancy"}, "method": {"name": "HSE06 supercell at one k-point, with the atoms held where r²SCAN left them after a search in PBEsol, and corrected for its size", "program": "VASP 6.6.1, with our DFT code for the band gap and the permittivities, our DFT code for the step to the valence-band top, and pydefect 0.10.1 for the correction", "known_error": "Seven anion vacancies' levels were 0.5 eV from measured ones on average. Any check of this hybrid's levels against measurement, here or in the notes, used r²SCAN's step from the supercell's highest filled level to the valence-band top. None was repeated with the hybrid's own step, which is used here. That step is calculated in our DFT code, and is taken to be the same in VASP."}, "notes": ["Each charge's spin was chosen at a k-point that splits degenerate levels, and in PBEsol unless another came close there, so a higher one may be the true one.", "The remaining notes are on the crystal's structure and ground state.", "In an intermetallic compound, boride, carbide or silicide of a transition metal, the gap in r²SCAN can be too wide as well as too narrow.", "With spin–orbit coupling a gap in r²SCAN is usually too narrow, so it needn't be nearer the real one than the gap without."], "caution": "Some of these results are doubtful; see the notes after them.", "structure": {"cell": {"a": 6.464}, "sites": [["Sc", "4a", 0, 0, 0], ["Au", "4c", 0.25, 0.25, 0.25], ["Sn", "4b", 0.5, 0.5, 0.5]], "relaxed_in": "r²SCAN", "starting_structure": "a measured one from the Crystallography Open Database"}, "values": {"host_band_gap_eV": 0.31, "stable_charges": null, "transition_levels": [{"charges": "+1/0", "above_valence_band_eV": 0.01, "below_conduction_band_eV": 0.29}, {"charges": "0/-1", "above_valence_band_eV": null, "below_conduction_band_eV": null}]}, "ground_state": {"method": "r²SCAN", "program": "our DFT code", "energy_above_hull_meV_per_atom": 0, "magnetic_order": "none"}, "notes_on_the_results": {"notes": ["Charges from +4 to −4 were calculated, in a supercell of 48 atoms whose images lie 11.2 Å apart. There, at one mean-value k-point, away from Γ, VASP relaxed 20 defect structures with PBEsol, and then, with r²SCAN, the best at each charge that the defect held. A relaxation stops, often at its first step in the second functional, once it is predicted to gain under 4 meV more in the first or 8 meV in the second, and that gain is counted. One that runs out of steps may have up to 50 meV left. The size correction (after Kumagai and Oba) uses a static permittivity of 19.9.", "VASP then ran HSE06 on six of the defect's structures and on the perfect cell, with the atoms held. Those are the states that were stable in r²SCAN or might become so, and the hybrid hasn't tested any other charge. The valence-band top is the perfect cell's highest level, moved by HSE06's own step from its k-point to the true top, and the gap of 0.3 eV is HSE06's by our DFT code. These values leave out spin–orbit coupling, which narrows the ground state's gap by 0.14 eV. The step from the perfect cell's highest filled level to the valence-band top is 0.42 eV, by two HSE06 runs in our DFT code on r²SCAN's structures: the perfect supercell at its one k-point, and the crystal's own cell on a k-mesh. Having only one k-point shifts that level, usually downwards through the exact exchange, and counting the step from it cancels that error.", "The level (+1/0) lies 0.01 eV above the valence-band top and 0.29 eV below the conduction-band bottom.", "At a charge of +1, with one unpaired electron and 62% of the atoms' spin on six Sc, its 4 nearest Au (at first 2.80 Å away) move by under 0.05 Å on average, and its 6 nearest Sc (at first 3.23 Å away) move by under 0.05 Å on average. At a charge of 0, its 4 nearest Au (at first 2.80 Å away) move by under 0.05 Å on average, and its 6 nearest Sc (at first 3.23 Å away) move about 0.05 Å inwards. At a charge of −1, with three unpaired electrons and 58% of the atoms' spin on six Sc, its 4 nearest Au (at first 2.80 Å away) move by under 0.05 Å on average, and its 6 nearest Sc (at first 3.23 Å away) move about 0.05 Å inwards.", "Not every starting structure settled in the search for a distortion that traps a hole at a charge of −2, so a lower state at a charge of −1 may have been missed.", "In r²SCAN another spin lay about as low at a charge of 0. The hybrid wasn't run with that spin, so such a charge may be more stable than it seems here.", "The charge 0 is stable by only 0.07 eV, which is within this method's error, so it may not be stable at all. The level (+1/0) lies so near the valence-band top that the charge +1 may not be stable.", "Separate calculations, on this crystal or similar ones, suggest that, at a charge of −2, −3 or −4, the vacancy may have a lower structure than this search found, in which an atom of another element has left its own site for the empty one. So the values that this is estimated to change most aren't given, and others may be off by some tenths of an eV. The other values and notes are for the structures that were found, which may persist behind a barrier that wasn't calculated."]}, "run_times": {"this_property": ["Our DFT code, r²SCAN single point (3 atoms, 5×5×5 k-mesh): 7 s on 4 vCPUs (AMD EPYC).", "Our DFT code, HSE06 single point with band energies (3 atoms, 6×6×6 k-mesh, bands at 1 k-point): 11 s on 16 vCPUs (AMD EPYC).", "Our DFT code, r²SCAN single point with band energies (3 atoms, 7×7×7 k-mesh, bands at 4 k-points): 8 s on 4 vCPUs (AMD EPYC).", "Our DFT code, r²SCAN DFPT Γ-point phonons, permittivity and Born charges with their ground state (3 atoms, 7×7×7 k-mesh, further k-points of its own for the field's response): 19 s on 4 vCPUs (AMD EPYC).", "pydefect, finite-size charge corrections, 30 runs: 2 to 3 s each on 4 vCPUs, summing to 64 s.", "Our DFT code, HSE06 single point of the perfect supercell for the step to the valence-band top (48 atoms, 1 k-point): 29 s on 16 vCPUs (Intel Xeon).", "Our DFT code, HSE06 single point with band edges for the step to the valence-band top (3 atoms, 392 k-points): 18 s on 16 vCPUs (Intel Xeon).", "Its runs, timed or not, include those on the perfect crystal, and the semilocal search for the defect's structures."]}}